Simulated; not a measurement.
{"formula": "Cu2MnGaS4", "space_group": "I-42m", "property": "Bader charges", "method": {"name": "r²SCAN, with Bader's analysis of the density", "program": "our DFT code", "known_error": "In our tests on over 100 crystals, our DFT code's and VASP's mean charges of an element differed by 0.01 e in the median, and by about 0.3 e at most, in perchlorates, where our DFT code's match a calculation with all the electrons."}, "notes": ["A Bader charge is not an oxidation state: in a salt it's usually smaller, and in an alloy it also counts how the atoms share the space.", "Our own script averages the atoms' charges, and gives any maximum of the density on a bond between two like atoms of a non-metal or metalloid to those atoms.", "Electrons between the atoms, as in an electride, count as an atom's unless the density has a maximum there.", "The remaining notes are on the crystal's structure and ground state.", "Without a U, r²SCAN can turn an insulating sulfide or selenide with moments into a metal, as r²SCAN did GaV₄S₈ in our tests, though most such metals had no gap in HSE06 either.", "r²SCAN can give a metal moments that are too large, or that the real one lacks, and can choose the wrong order."], "caution": "The crystal's structure or ground state is in some doubt; see the notes after the results.", "values": {"mean_charges_e": {"Cu": 0.6, "Mn": 1.23, "Ga": 1.3, "S": -0.93}, "mean_basin_volumes_Å3": {"Cu": 13.4, "Mn": 13.2, "Ga": 12.4, "S": 24.6}}, "structure": {"cell": {"a": 5.346, "c": 10.558}, "sites": [["Cu", "4d", 0, 0.5, 0.25], ["Mn", "2a", 0, 0, 0], ["Ga", "2b", 0, 0, 0.5], ["S", "8i", 0.2438, 0.2438, 0.3714]], "relaxed_in": "r²SCAN", "starting_structure": "a calculated one from the Alexandria database"}, "ground_state": {"method": "r²SCAN", "program": "our DFT code", "energy_above_hull_meV_per_atom": 8, "magnetic_order": "ferromagnetic"}, "notes_on_the_results": {"notes": ["The remaining notes are on the crystal's structure and ground state.", "The Mn ions lie on a symmetry axis and, by a rough count from the net moment, may have their d level partly filled. Uniform strains that split it led to no clearly lower state, but no run started from a Jahn–Teller distortion that alternates from ion to ion. So r²SCAN could have missed a gap that needs such a distortion, or an order of the orbitals or charges."]}, "run_times": {"this_property": ["Our DFT code, r²SCAN single point with Bader charges (8 atoms, 600 k-points, spin-polarised): 73 s on 4 vCPUs (AMD EPYC)."]}}